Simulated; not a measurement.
{"material": "Ir(001) on PbO(001) (litharge structure)", "family": "metal films on oxides and halides", "design": {"metal": "Ir(001)", "substrate": "PbO(001)"}, "interface": "Ir(001) on PbO(001) (litharge structure)", "metal_structure": "fcc", "model": "A clean film on a clean face, at 0 K. It is strained to a common cell with at least six of its atoms to a layer, and never to a smaller one or a multiple of that, even where the two lattices match, so it usually meets the face at many different sites. The work of adhesion is the work to part them, or twice the metal's surface energy if that is less. The contact angle follows from it by the Young–Dupré equation.", "method": "r²SCAN+rVV10 with PAW at 450 eV, in the DFT code. The learned potential PET-MAD searched for the face's reconstruction and the film's placing, and DFT relaxed the lowest that it found, with the ceramic's lower half held and the film's outer layers rigid. There is no dipole correction. Each material's crystal and surface energy, and an insulator's band edges, were calculated once beforehand, and aren't among this design's timed runs.", "check_against_measurements": {"summary": "The work of adhesion was compared with published wetting, mostly read at second hand (Harding 1970, Ogino 1973, Li 1992, Gladkikh 2015, and others). Nearly all is of liquid drops, whose works were divided by 0.78, the median ratio of the liquids' measured tensions to the calculated surface energies. On 46 pairs, changes were 0.73 J/m² off, against 0.84 for predicting none, but changes of substrate alone were no better than predicting none, and Fe, Co and Ni on silica came out about 1 J/m² too low. So the least change is supported only for a change of metal. A single contact angle, fitted to all pairs, does better, at 0.60. Pairs that reacted in the laboratory were left out, though some are allowed here, such as Ti on MgO. The angle was not scored, and the height and the barrier are unchecked. Three pairs that were found later, on Y₂O₃ and BaTiO₃, were missed by 0.4 to 0.6 J/m², and leave those figures nearly as they are. Only 16 of the listed crystals were compared, so the rest are unchecked, as are films of Sb, Bi and compounds.", "properties": {"work of adhesion": {"bar": "missed, with an error in a change of 0.73 J/m² where at most 0.45 was allowed, and 73% of signs right where 80% were needed", "least_change_taken_as_resolved": "0.8 J/m²"}}, "failed": {"a work of adhesion's change between two substrates": "an error in a change of 0.68 J/m², against a bar of 0.45 and 0.60 for predicting no change"}}, "warnings": ["A barrier below about 1 eV may be no barrier at all, since r²SCAN's Fermi level stops near its own conduction edge, which lies up to 0.8 eV below HSE06's.", "There is no spin–orbit coupling, which weakens the bonds of metallic bismuth, and lowers the conduction edge of a compound of lead or bismuth."], "work_of_adhesion_J_per_m2": 1.54, "work_to_part_J_per_m2": 1.54, "work_to_part_before_sides_relax_J_per_m2": 1.6, "work_to_part_by_PET_MAD_J_per_m2": 0.83, "given_back_as_sides_relax_J_per_m2": {"film": 0.02, "ceramic": 0.04}, "contact_angle_degrees": 125, "metal_surface_energy_J_per_m2": 3.55, "ceramic_surface_energy_mean_of_both_faces_J_per_m2": 0.19, "first_layer_above_highest_ceramic_atom_angstrom": 2.35, "first_layer_to_nearest_ceramic_atom": {"Ir–Pb": {"least_angstrom": 2.62, "mean_angstrom": 2.94, "film_atoms": 17, "film_atoms_near_the_least": 12, "near_means_within_angstrom": 0.35}, "Ir–O": {"least_angstrom": 3.58, "mean_angstrom": 3.84, "film_atoms": 17, "film_atoms_near_the_least": 12, "near_means_within_angstrom": 0.35}}, "in_the_top_angstrom_of_a_cell_of_the_bare_face": "1 Pb", "area_angstrom2": 126.7, "film_principal_strains": [0.0067, 0.0067], "angle_as_laid_between_film_shortest_in_plane_bond_and_face_shortest_repeat_degrees": 31.0, "k_mesh": [2, 2, 1], "electron_barrier_with_HSE06_edges_eV": 0.84, "ceramic_HSE06_gap_on_its_mesh_eV": 1.89, "barrier_range_over_the_middle_atoms_eV": 0.23, "barrier_definition": "The bulk's HSE06 conduction edge, lined up on the electrostatic potential at the slab's middle atoms, less the slab's r²SCAN+rVV10 Fermi level. The range is the span of those atoms' line-ups. That span is between single sites of a thin, relaxed slab, and isn't the mean's error. In 173 test designs the innermost atoms alone moved the mean by at most about 0.25 eV.", "bulk_HSE06_and_r2SCAN_edges_seconds_on_16_CPUs": 52, "crystals": ["PbO is indexed in P4/nmm, with a = 3.979 Å, c = 5.008 Å, as DFT relaxed it. It started from the Crystallography Open Database's entry 9012701, which PET-MAD relaxed first."], "structure_relaxed_by_PET_MAD": {"cell_angstrom": [[7.958, 7.958, 0.0], [-7.958, 7.958, 0.0], [0.0, 0.0, 26.942]], "elements": ["Pb", "Pb", "Pb", "Pb", "Pb", "Pb", "Pb", "Pb", "O", "O", "O", "O", "O", "O", "O", "O", "O", "O", "O", "O", "O", "O", "O", "O", "Pb", "Pb", "Pb", "Pb", "Pb", "Pb", "Pb", "Pb", "Pb", "Pb", "Pb", "Pb", "Pb", "Pb", "Pb", "Pb", "O", "O", "O", "O", "O", "O", "O", "O", "O", "O", "O", "O", "O", "O", "O", "O", "Pb", "Pb", "Pb", "Pb", "Pb", "Pb", "Pb", "Pb", "Ir", "Ir", "Ir", "Ir", "Ir", "Ir", "Ir", "Ir", "Ir", "Ir", "Ir", "Ir", "Ir", "Ir", "Ir", "Ir", "Ir", "Ir", "Ir", "Ir", "Ir", "Ir", "Ir", "Ir", "Ir", "Ir", "Ir", "Ir", "Ir", "Ir", "Ir", "Ir", "Ir", "Ir", "Ir", "Ir", "Ir", "Ir", "Ir", "Ir", "Ir", "Ir", "Ir", "Ir", "Ir", "Ir", "Ir", "Ir", "Ir", "Ir", "Ir", "Ir", "Ir", "Ir", "Ir", "Ir", "Ir", "Ir", "Ir", "Ir", "Ir", "Ir", "Ir", "Ir", "Ir", "Ir", "Ir", "Ir"], "positions_angstrom": [[-3.98, 5.969, 5.5], [-3.98, 9.948, 5.5], [-0.001, 1.99, 5.5], [-0.001, 5.969, 5.5], [-0.001, 9.948, 5.5], [-0.001, 13.927, 5.5], [3.978, 5.969, 5.5], [3.978, 9.948, 5.5], [-3.981, 3.981, 6.695], [-3.981, 7.96, 6.695], [-0.002, 0.002, 6.695], [-0.002, 3.981, 6.695], [-0.002, 7.96, 6.695], [-0.002, 11.939, 6.695], [3.977, 3.981, 6.695], [3.977, 7.96, 6.695], [-1.992, 5.97, 6.697], [-1.992, 9.948, 6.697], [1.987, 1.991, 6.697], [1.987, 5.97, 6.697], [1.987, 9.948, 6.697], [1.987, 13.927, 6.697], [5.966, 5.97, 6.697], [5.966, 9.948, 6.697], [-1.99, 3.979, 7.889], [-1.99, 7.958, 7.889], [-5.968, 7.958, 7.889], [1.989, 3.979, 7.889], [1.989, 7.958, 7.889], [1.989, 11.937, 7.889], [-1.99, 11.937, 7.889], [5.968, 7.958, 7.889], [-3.972, 5.962, 10.903], [-4.01, 9.887, 10.904], [0.008, 1.983, 10.969], [0.065, 5.931, 10.902], [0.003, 9.952, 10.848], [-0.055, 13.959, 10.909], [3.983, 5.969, 10.904], [4.021, 10.005, 10.907], [3.983, 11.988, 12.159], [-3.966, 7.899, 12.143], [7.879, 7.948, 12.156], [0.096, 3.98, 12.144], [0.072, 7.962, 12.037], [-0.073, 11.935, 12.05], [3.974, 3.927, 12.039], [3.987, 8.012, 12.045], [-1.931, 5.956, 12.044], [-1.987, 9.877, 12.044], [2.0, 1.897, 12.156], [2.045, 5.977, 12.149], [1.99, 10.024, 12.042], [1.943, 13.926, 12.042], [5.914, 5.963, 12.155], [5.971, 10.03, 12.149], [-1.967, 4.008, 13.351], [-1.964, 7.941, 13.209], [-5.979, 7.921, 13.355], [2.027, 3.962, 13.35], [2.005, 7.979, 13.214], [1.976, 11.951, 13.224], [-2.002, 11.913, 13.218], [5.938, 7.97, 13.359], [2.796, 14.635, 15.756], [1.333, 12.297, 15.748], [-0.037, 9.959, 15.776], [-1.417, 7.616, 15.749], [5.084, 13.237, 15.755], [0.406, 16.039, 15.758], [-0.967, 13.721, 15.758], [-2.383, 11.332, 15.747], [-3.798, 9.029, 15.758], [-1.917, 17.472, 15.757], [-3.318, 15.082, 15.756], [-4.717, 12.794, 15.755], [1.836, 18.356, 15.756], [3.724, 10.888, 15.757], [-5.659, 16.54, 15.75], [-7.066, 14.157, 15.758], [-0.48, 19.791, 15.755], [4.646, 15.108, 17.601], [3.234, 12.769, 17.6], [1.836, 10.423, 17.607], [0.425, 8.085, 17.607], [-0.978, 5.753, 17.602], [2.302, 16.516, 17.605], [0.9, 14.165, 17.603], [-0.504, 11.833, 17.607], [-1.912, 9.494, 17.607], [-0.038, 17.917, 17.609], [-1.441, 15.576, 17.604], [-2.848, 13.231, 17.601], [-4.245, 10.899, 17.602], [-2.379, 19.319, 17.604], [-3.79, 16.978, 17.604], [-5.187, 14.644, 17.6], [-6.595, 12.299, 17.603], [2.77, 14.641, 19.525], [1.366, 12.301, 19.525], [-0.039, 9.96, 19.525], [-1.443, 7.62, 19.525], [5.11, 13.237, 19.525], [0.429, 16.046, 19.525], [-0.975, 13.705, 19.525], [-2.379, 11.365, 19.525], [-3.784, 9.024, 19.525], [-1.911, 17.45, 19.525], [-3.316, 15.11, 19.525], [-4.72, 12.769, 19.525], [1.834, 18.386, 19.525], [3.706, 10.896, 19.525], [-5.656, 16.514, 19.525], [-7.06, 14.173, 19.525], [-0.507, 19.79, 19.525], [4.642, 15.11, 21.442], [3.238, 12.769, 21.442], [1.834, 10.428, 21.442], [0.429, 8.088, 21.442], [-0.975, 5.747, 21.442], [2.302, 16.514, 21.442], [0.897, 14.173, 21.442], [-0.507, 11.833, 21.442], [-1.911, 9.492, 21.442], [-0.039, 17.918, 21.442], [-1.443, 15.578, 21.442], [-2.847, 13.237, 21.442], [-4.252, 10.896, 21.442], [-2.379, 19.322, 21.442], [-3.784, 16.982, 21.442], [-5.188, 14.641, 21.442], [-6.592, 12.301, 21.442]]}, "structure_relaxed_by_DFT": {"cell_angstrom": [[7.958, 7.958, 0.0], [-7.958, 7.958, 0.0], [0.0, 0.0, 26.942]], "elements": ["Pb", "Pb", "Pb", "Pb", "Pb", "Pb", "Pb", "Pb", "O", "O", "O", "O", "O", "O", "O", "O", "O", "O", "O", "O", "O", "O", "O", "O", "Pb", "Pb", "Pb", "Pb", "Pb", "Pb", "Pb", "Pb", "Pb", "Pb", "Pb", "Pb", "Pb", "Pb", "Pb", "Pb", "O", "O", "O", "O", "O", "O", "O", "O", "O", "O", "O", "O", "O", "O", "O", "O", "Pb", "Pb", "Pb", "Pb", "Pb", "Pb", "Pb", "Pb", "Ir", "Ir", "Ir", "Ir", "Ir", "Ir", "Ir", "Ir", "Ir", "Ir", "Ir", "Ir", "Ir", "Ir", "Ir", "Ir", "Ir", "Ir", "Ir", "Ir", "Ir", "Ir", "Ir", "Ir", "Ir", "Ir", "Ir", "Ir", "Ir", "Ir", "Ir", "Ir", "Ir", "Ir", "Ir", "Ir", "Ir", "Ir", "Ir", "Ir", "Ir", "Ir", "Ir", "Ir", "Ir", "Ir", "Ir", "Ir", "Ir", "Ir", "Ir", "Ir", "Ir", "Ir", "Ir", "Ir", "Ir", "Ir", "Ir", "Ir", "Ir", "Ir", "Ir", "Ir", "Ir", "Ir", "Ir", "Ir"], "positions_angstrom": [[-3.98, 5.969, 5.5], [-3.98, 9.948, 5.5], [-0.001, 1.99, 5.5], [-0.001, 5.969, 5.5], [-0.001, 9.948, 5.5], [-0.001, 13.927, 5.5], [3.978, 5.969, 5.5], [3.978, 9.948, 5.5], [-3.981, 3.981, 6.695], [-3.981, 7.96, 6.695], [-0.002, 0.002, 6.695], [-0.002, 3.981, 6.695], [-0.002, 7.96, 6.695], [-0.002, 11.939, 6.695], [3.977, 3.981, 6.695], [3.977, 7.96, 6.695], [-1.992, 5.97, 6.697], [-1.992, 9.948, 6.697], [1.987, 1.991, 6.697], [1.987, 5.97, 6.697], [1.987, 9.948, 6.697], [1.987, 13.927, 6.697], [5.966, 5.97, 6.697], [5.966, 9.948, 6.697], [-1.99, 3.979, 7.889], [-1.99, 7.958, 7.889], [-5.968, 7.958, 7.889], [1.989, 3.979, 7.889], [1.989, 7.958, 7.889], [1.989, 11.937, 7.889], [-1.99, 11.937, 7.889], [5.968, 7.958, 7.889], [-3.978, 5.964, 10.878], [-4.035, 9.87, 10.88], [0.002, 1.984, 10.988], [0.081, 5.908, 10.876], [0.001, 9.954, 10.788], [-0.074, 13.984, 10.888], [3.981, 5.972, 10.878], [4.042, 10.024, 10.884], [3.974, 12.003, 12.143], [-3.961, 7.887, 12.127], [7.843, 7.949, 12.174], [0.128, 3.982, 12.155], [0.086, 7.963, 11.98], [-0.09, 11.935, 11.994], [3.968, 3.913, 12.003], [3.987, 8.027, 12.009], [-1.917, 5.954, 12.004], [-1.986, 9.863, 11.987], [2.0, 1.865, 12.166], [2.057, 5.984, 12.132], [1.987, 10.039, 11.986], [1.926, 13.93, 12.008], [5.9, 5.96, 12.138], [5.967, 10.066, 12.164], [-1.98, 4.028, 13.355], [-1.953, 7.94, 13.164], [-5.975, 7.912, 13.359], [2.038, 3.969, 13.35], [2.006, 7.991, 13.17], [1.962, 11.952, 13.181], [-2.007, 11.905, 13.175], [5.923, 7.963, 13.366], [2.787, 14.628, 15.714], [1.34, 12.306, 15.709], [-0.041, 9.956, 15.748], [-1.426, 7.607, 15.709], [5.088, 13.239, 15.714], [0.406, 16.048, 15.716], [-0.965, 13.713, 15.73], [-2.392, 11.339, 15.709], [-3.798, 9.032, 15.732], [-1.908, 17.467, 15.716], [-3.325, 15.086, 15.714], [-4.714, 12.785, 15.714], [1.824, 18.36, 15.716], [3.716, 10.881, 15.73], [-5.651, 16.531, 15.709], [-7.074, 14.157, 15.732], [-0.486, 19.78, 15.716], [4.635, 15.092, 17.546], [3.242, 12.779, 17.546], [1.829, 10.411, 17.55], [0.415, 8.086, 17.55], [-0.969, 5.753, 17.548], [2.306, 16.521, 17.554], [0.886, 14.16, 17.548], [-0.496, 11.827, 17.55], [-1.912, 9.499, 17.551], [-0.04, 17.914, 17.55], [-1.435, 15.566, 17.555], [-2.864, 13.239, 17.546], [-4.244, 10.883, 17.548], [-2.39, 19.306, 17.553], [-3.794, 16.987, 17.548], [-5.177, 14.631, 17.546], [-6.607, 12.304, 17.553], [2.768, 14.638, 19.476], [1.363, 12.297, 19.476], [-0.041, 9.956, 19.476], [-1.445, 7.616, 19.476], [5.108, 13.233, 19.476], [0.427, 16.042, 19.476], [-0.977, 13.701, 19.476], [-2.381, 11.361, 19.476], [-3.786, 9.02, 19.476], [-1.913, 17.446, 19.476], [-3.318, 15.106, 19.476], [-4.722, 12.765, 19.476], [1.832, 18.382, 19.476], [3.704, 10.893, 19.476], [-5.658, 16.51, 19.476], [-7.062, 14.17, 19.476], [-0.509, 19.787, 19.476], [4.64, 15.106, 21.393], [3.236, 12.765, 21.393], [1.831, 10.425, 21.393], [0.427, 8.084, 21.393], [-0.977, 5.744, 21.393], [2.3, 16.51, 21.393], [0.895, 14.169, 21.393], [-0.509, 11.829, 21.393], [-1.913, 9.488, 21.393], [-0.041, 17.914, 21.393], [-1.445, 15.574, 21.393], [-2.85, 13.233, 21.393], [-4.254, 10.893, 21.393], [-2.382, 19.319, 21.393], [-3.786, 16.978, 21.393], [-5.19, 14.638, 21.393], [-6.594, 12.297, 21.393]]}, "notes_on_the_results": {"warnings": ["The ceramic's top, from which the height is taken, is at its highest Pb, and 0.44 Å above the bare face's. Of the atoms in its outer 1 Å, 8 of 8 Pb have risen by 0.24 to 0.44 Å and 16 of 16 O have risen by 0.24 to 0.44 Å.", "The ceramic itself would cleave for less than the work of adhesion, at 0.38 J/m²."]}, "run_times": ["search of a film's placings with PET-MAD (132 atoms): 67 s on 16 vCPUs (AMD EPYC).", "r²SCAN+rVV10 relaxation of a slab, 5 runs (64 to 132 atoms): 32 to 170 s each on 16 vCPUs (AMD EPYC, Intel Xeon).", "r²SCAN+rVV10 levels of a slab (132 atoms): 64 s on 16 vCPUs (AMD EPYC)."]}